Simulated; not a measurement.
{"material": "amorphous Si₅₄B₃₅Zr₁₁ oxynitride with 11% N", "family": "silicate glasses and oxynitrides", "design": {"base": "Si", "second": "B", "second_percent": 35, "third": "Zr", "third_percent": 11, "fourth": null, "fourth_percent": 0, "nitrogen": 11}, "nominal_atomic_percent": {"B": 12.82, "N": 6.97, "O": 56.4, "Si": 19.78, "Zr": 4.03}, "method": "One cell of this glass, which learned potentials quenched from the melt and DFT then relaxed. One cell's values scatter about the glass's. Springs kept the hot anions from pairing. So fast a quench leaves more disorder than a real glass has, and the composition may really crystallise or unmix. VASP then calculated the cells in r²SCAN+rVV10 at one k-point, without spin. A cell counts as relaxed if no force is over 0.15 eV/Å. A learned potential proposes how the ions follow a strain or a field, and directions in which it slides are pinned. That can leave one cell's modulus a fifth too high. The moduli are Voigt's averages, an upper bound. Neighbours are counted within 1.32 times the cation's usual distance to its three nearest anions, and their means are over the cations. The mean bond length averages each kind of bond's median. The formation energy is from the elements' crystals and molecules, whose runs had their own cutoff and k-meshes, with no correction. The electrons' responses are plain r²SCAN's. The spectrum is of independent electrons on a finer mesh, with the empty bands raised by HSE06's shift. Tauc's line is fitted where α is 30,000 to 200,000 per cm, and no gap is given where it ends well below the cells' lowest transitions. The index is at 633 nm, from ε∞ in a finite field, with that spectrum's dispersion.", "check_against_measurements": {"summary": "Against measurements on dense films and bulk glasses of oxides and oxynitrides, this method's mean error, and its root-mean-square error in a change, were: density 1% low and 5% (45 cases); Young's modulus 18% low and 21% (29 cases); index 1% high and 3% (34 cases); dielectric constant κ 3% low and 37% (76 cases); Tauc gap 13% low and 23% (31 cases, and 1 with no value). Over amorphous materials of all sorts, they were 1% high and 2% for 50 bond lengths, and 1% high and 13% for 53 coordination numbers. No formation energy or thermal conductivity was compared.", "properties": {"density": {"bar": "met", "least_change_taken_as_resolved": "12%"}, "Young's modulus": {"bar": "missed, with an error in a change of 21% (23% among films), against a bar of 11% and 64% for predicting no change", "least_change_taken_as_resolved": "26%"}, "refractive index": {"bar": "missed, with an error in a change of 4.1% among films, against a bar of 3.5% and 19% for predicting no change", "least_change_taken_as_resolved": "7%"}, "dielectric constant κ": {"bar": "missed, with an error in a change of 37% (45% among films), against a bar of 15% and 90% for predicting no change", "least_change_taken_as_resolved": "57%"}, "Tauc gap": {"bar": "missed, with an error in a change of 23%, against a bar of 9% and 39% for predicting no change", "least_change_taken_as_resolved": "26%"}, "mean bond length": {"bar": "missed, with an error in a change of 2.7% among films, against a bar of 2% and 22% for predicting no change", "least_change_taken_as_resolved": "4%"}, "mean coordination number": {"bar": "missed, with an error in a change of 13% (15% among films), against a bar of 10% and 69% for predicting no change", "least_change_taken_as_resolved": "17%"}}}, "caution": "Some of these results are doubtful; see the notes after them.", "atoms_in_the_cell": {"B": 13, "N": 7, "O": 57, "Si": 20, "Zr": 4}, "density_g_per_cm3": 2.516, "youngs_modulus_gpa": 58.885, "mean_coordination": 3.784, "mean_bond_length_angstrom": 1.646, "formation_energy_ev_per_atom": -2.623, "static_dielectric_constant": 5.234, "refractive_index": 1.598, "tauc_gap_ev": 5.696, "bulk_modulus_gpa": 36.912, "shear_modulus_gpa": 23.857, "electronic_dielectric_constant": 2.51, "hse06_gap_between_levels_at_gamma_ev": 4.418, "failures": [], "structure_from_the_learned_potential": {"cubic_cell_side_angstrom": 11.156, "positions_angstrom": {"B": [[10.016, 6.423, 6.11], [0.699, 3.139, 1.365], [1.95, 1.604, 6.768], [6.869, 3.838, 9.034], [4.272, 4.063, 4.046], [3.083, 1.956, 4.564], [4.68, 3.05, 1.779], [0.307, 3.981, 3.454], [4.326, 0.184, 3.651], [8.353, 1.783, 5.579], [1.064, 2.03, 10.505], [1.46, 9.208, 7.97], [4.031, 9.714, 1.583]], "N": [[0.439, 4.285, 2.13], [6.463, 5.269, 1.383], [0.759, 10.266, 7.999], [7.399, 1.05, 5.133], [0.218, 3.535, 4.661], [0.501, 1.654, 6.922], [5.201, 3.512, 3.084]], "O": [[5.335, 7.903, 4.076], [5.047, 1.885, 1.195], [9.091, 7.757, 1.56], [2.418, 1.294, 5.524], [2.24, 8.182, 8.02], [7.605, 0.354, 1.472], [10.327, 7.279, 10.44], [1.06, 8.99, 5.164], [8.769, 9.471, 10.968], [3.722, 3.843, 9.161], [4.057, 6.36, 8.229], [1.819, 5.741, 7.044], [6.033, 4.731, 8.434], [10.882, 4.137, 7.259], [0.699, 3.266, 11.134], [3.617, 7.363, 5.918], [7.654, 3.011, 2.21], [4.838, 1.399, 9.484], [6.002, 0.327, 7.339], [10.607, 6.692, 7.306], [2.961, 8.918, 1.829], [1.507, 7.249, 3.2], [9.28, 2.539, 6.029], [9.613, 1.466, 2.828], [8.812, 5.776, 6.105], [7.684, 6.895, 10.648], [10.659, 6.719, 4.912], [2.407, 1.844, 10.309], [6.143, 6.229, 5.898], [4.261, 5.389, 4.356], [7.451, 4.157, 10.209], [7.241, 9.536, 3.078], [10.406, 9.045, 3.656], [9.092, 1.949, 0.215], [4.789, 5.85, 10.567], [0.938, 1.845, 1.818], [0.55, 0.122, 3.699], [3.334, 3.292, 4.674], [2.889, 1.831, 7.725], [4.667, 9.839, 0.376], [4.927, 0.015, 4.854], [3.472, 1.226, 3.461], [6.746, 9.562, 5.673], [0.642, 5.327, 9.392], [7.061, 0.367, 9.891], [9.533, 0.386, 8.339], [9.239, 5.119, 0.613], [4.014, 3.986, 1.03], [10.501, 10.823, 1.315], [10.274, 10.732, 5.906], [0.181, 1.091, 10.202], [7.009, 2.589, 8.448], [7.418, 4.877, 4.026], [1.537, 6.799, 0.685], [3.884, 6.51, 1.836], [7.886, 7.486, 4.453], [4.612, 10.554, 2.541]], "Si": [[11.037, 0.786, 2.384], [3.446, 2.259, 9.171], [4.77, 5.458, 0.968], [8.975, 7.813, 11.062], [7.722, 5.37, 0.142], [10.827, 0.202, 7.37], [6.77, 8.658, 4.323], [4.638, 5.18, 9.112], [10.875, 2.987, 6.133], [2.908, 6.888, 7.277], [6.292, 1.161, 8.678], [8.474, 1.768, 1.689], [0.4, 7.831, 4.189], [4.819, 6.716, 5.064], [6.297, 11.133, 5.753], [0.412, 5.467, 7.834], [6.728, 4.219, 2.728], [7.569, 6.05, 5.124], [2.472, 7.349, 1.842], [0.006, 10.162, 4.713]], "Zr": [[9.507, 0.296, 10.338], [5.818, 0.298, 0.418], [0.017, 5.604, 0.101], [8.918, 9.598, 2.052]]}}, "structure_relaxed_by_dft": {"cubic_cell_side_angstrom": 11.109, "positions_angstrom": {"B": [[9.963, 6.408, 6.13], [0.734, 3.142, 1.361], [1.925, 1.582, 6.747], [6.841, 3.827, 8.989], [4.233, 4.041, 4.044], [3.036, 1.932, 4.538], [4.656, 3.012, 1.787], [0.341, 3.987, 3.443], [4.301, 0.182, 3.62], [8.3, 1.796, 5.512], [1.065, 2.013, 10.46], [1.437, 9.192, 7.955], [4.009, 9.657, 1.562]], "N": [[0.486, 4.295, 2.119], [6.43, 5.245, 1.401], [0.74, 10.254, 7.99], [7.355, 1.062, 5.046], [0.247, 3.523, 4.642], [0.478, 1.662, 6.893], [5.165, 3.488, 3.09]], "O": [[5.304, 7.869, 4.027], [5.054, 1.858, 1.196], [9.072, 7.707, 1.547], [2.396, 1.258, 5.506], [2.212, 8.16, 8.005], [7.606, 0.35, 1.461], [10.287, 7.223, 10.368], [1.066, 8.944, 5.172], [8.737, 9.423, 10.919], [3.734, 3.813, 9.108], [4.027, 6.34, 8.182], [1.799, 5.737, 6.978], [6.03, 4.741, 8.38], [10.81, 4.15, 7.219], [0.702, 3.254, 11.083], [3.591, 7.383, 5.886], [7.617, 2.993, 2.216], [4.839, 1.374, 9.445], [6.004, 0.319, 7.29], [10.555, 6.693, 7.328], [2.931, 8.88, 1.826], [1.5, 7.201, 3.203], [9.213, 2.559, 5.987], [9.607, 1.486, 2.815], [8.756, 5.771, 6.127], [7.64, 6.852, 10.603], [10.619, 6.683, 4.934], [2.416, 1.823, 10.289], [6.106, 6.243, 5.895], [4.234, 5.364, 4.372], [7.386, 4.119, 10.19], [7.191, 9.491, 3.012], [10.372, 8.998, 3.652], [9.063, 1.962, 0.205], [4.766, 5.819, 10.523], [0.975, 1.848, 1.817], [0.57, 0.115, 3.69], [3.285, 3.269, 4.659], [2.868, 1.798, 7.703], [4.651, 9.768, 0.352], [4.896, 0.018, 4.826], [3.43, 1.212, 3.427], [6.734, 9.526, 5.619], [0.7, 5.286, 9.353], [7.069, 0.368, 9.847], [9.45, 0.401, 8.288], [9.199, 5.079, 0.624], [3.986, 3.951, 1.036], [10.479, 10.78, 1.31], [10.213, 10.689, 5.88], [0.178, 1.081, 10.141], [6.98, 2.585, 8.391], [7.38, 4.838, 4.053], [1.52, 6.785, 0.673], [3.858, 6.473, 1.843], [7.86, 7.448, 4.413], [4.59, 10.5, 2.517]], "Si": [[11.024, 0.791, 2.376], [3.442, 2.231, 9.137], [4.744, 5.426, 0.972], [8.94, 7.765, 11.0], [7.679, 5.332, 0.158], [10.76, 0.218, 7.341], [6.742, 8.619, 4.271], [4.626, 5.166, 9.06], [10.812, 2.99, 6.101], [2.882, 6.887, 7.238], [6.29, 1.148, 8.631], [8.457, 1.772, 1.683], [0.401, 7.783, 4.198], [4.787, 6.706, 5.043], [6.28, 11.095, 5.699], [0.416, 5.456, 7.809], [6.693, 4.194, 2.746], [7.53, 6.033, 5.127], [2.453, 7.313, 1.842], [0.019, 10.12, 4.709]], "Zr": [[9.449, 0.299, 10.281], [5.809, 0.273, 0.414], [0.027, 5.56, 0.099], [8.905, 9.55, 2.044]]}}, "notes_on_the_results": {"known_limit": "Over the 6 cells of amorphous Si₅₄B₃₅Zr₁₁ oxynitride with 11% N, 8 of the 78 B atoms have only two neighbours. The learned potential's fast quench often leaves such atoms, so boron's coordination here, and the properties that depend on it, needn't be a real glass's."}, "run_times": ["melt and quench on the learned potential PET-MAD-S 1.6 (with VASP's single points, to correct its pressure), 6 runs (101 atoms): 6,132 to 7,304 s each on 4 vCPUs (AMD EPYC).", "r²SCAN+rVV10 relaxation in VASP, 6 runs (101 atoms): 350 to 1,291 s each on 16 vCPUs (AMD EPYC, Intel Xeon).", "r²SCAN response to a field in VASP, 4 runs (101 atoms): 1,532 to 2,177 s each on 16 vCPUs (AMD EPYC).", "r²SCAN+rVV10 force constants in VASP, 4 runs (101 atoms): 395 to 684 s each on 16 vCPUs (AMD EPYC).", "r²SCAN+rVV10 elastic constants in VASP, 6 runs (101 atoms): 622 to 2,569 s each on 16 vCPUs (AMD EPYC, Intel Xeon).", "HSE06 levels in VASP, 4 runs (101 atoms): 143 to 188 s each on 16 vCPUs (AMD EPYC).", "r²SCAN optical spectrum in VASP, 4 runs (101 atoms): 435 to 969 s each on 16 vCPUs (AMD EPYC).", "r²SCAN response to a field in VASP (again, by damped steps, as the Born charges had missed their sum rule), 2 runs (101 atoms): 1,856 to 1,868 s each on 16 vCPUs (Intel Xeon)."]}